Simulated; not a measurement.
{"formula": "Ba2CaSbO6", "space_group": "R-3", "property": "band gap", "method": {"name": "HSE06, without phonons or spin–orbit coupling", "program": "dft", "known_error": "We have no test on such magnets, and in our tests on 44 magnetic insulators of 3d metals HSE06 missed the measured gap by 0.7 eV on average."}, "notes": ["The least direct gap is taken within one spin.", "HSE06's band edges were sought on its k-mesh, at points where the ground state's bands lie at or near their edges, and where its own levels pointed to a narrower gap. So a place that symmetry doesn't fix is usually taken from those bands, and is only rough.", "HSE06 with spin–orbit coupling isn't set up here for magnets.", "Spin–orbit coupling, which is left out, may change this gap.", "Coordinates of k are in the reciprocal axes of the conventional cell.", "The remaining notes are on the crystal's structure and ground state.", "r²SCAN can give a metal moments that are too large, or that the real one lacks, and can choose the wrong order."], "caution": "The crystal's structure or ground state is in some doubt; see the notes after the results.", "structure": {"cell": {"a": 6.007, "c": 14.691}, "sites": [["Ba", "6c", 0, 0, 0.25], ["Ca", "3a", 0, 0, 0], ["Sb", "3b", 0, 0, 0.5], ["O", "18f", 0.0231, 0.4976, 0.2443]], "relaxed_in": "r²SCAN", "starting_structure": "a calculated one from the Open Quantum Materials Database"}, "values": {"band_gap_eV": 0.17, "gap_type": "indirect", "valence_top_at": "Γ", "conduction_bottom_at": "near k = (0.69, −0.44, 0.4)", "least_direct_gap_eV": 0.44, "least_direct_gap_at": "near k = (0.7, −0.47, 0.4)", "band_gap_with_spin_orbit_eV": null, "sizes_of_the_largest_moments_within_atomic_spheres_μB": {"O": 0.17}}, "ground_state": {"method": "r²SCAN", "program": "dft", "energy_above_hull_meV_per_atom": 31, "band_gap_eV": 0.0, "band_gap_with_spin_orbit_eV": 0.0, "magnetic_order": "ferromagnetic"}, "notes_on_the_results": {"notes": ["Both edges belong to the minority spin.", "The remaining notes are on the crystal's structure and ground state.", "The crystal's carriers and moments are those of holes in its anions' p bands. A functional without exact exchange spreads such holes too far, and so can a hybrid on the same symmetric structure. A real crystal would probably trap them, on single anions or in bonds between two, and not be a magnetic metal."]}, "run_times": {"this_property": ["HSE06 single point with band energies, 4 runs (10 atoms, 98 k-points, spin-polarised): from 40 s to 54 s (both of those: bands at 19 k-points) on 16 vCPUs (AMD EPYC), summing to 3.2 min."]}}